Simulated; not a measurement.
{"formula": "KNa3Zn2Ge2", "space_group": "Pm", "property": "band gap", "method": {"name": "HSE06, without phonons or spin–orbit coupling, but for the values that name the coupling", "program": "dft", "known_error": "In our tests on 27 semiconductors to which it gave under 1 eV, HSE06 missed the measured gap by 0.2 eV on average."}, "notes": ["HSE06's band edges were sought on its k-mesh, at points where the ground state's bands lie at or near their edges, and where its own levels pointed to a narrower gap. So a place that symmetry doesn't fix is usually taken from those bands, and is only rough.", "The change that spin–orbit coupling makes to the gap is from HSE06 made self-consistent with it.", "Coordinates of k are in the reciprocal axes of the conventional cell."], "caution": "The crystal's structure or ground state is in some doubt; see the notes after the results.", "values": {"band_gap_eV": 0.18, "gap_type": "indirect", "valence_top_at": "zone-boundary point k = (0.5, 0, −0.5)", "conduction_bottom_at": "near k = (0.1, 0, 0.06)", "least_direct_gap_eV": 0.62, "least_direct_gap_at": "near k = (0.41, 0, −0.59)", "band_gap_with_spin_orbit_eV": 0.18, "least_direct_gap_with_spin_orbit_eV": 0.62}, "structure": {"cell": {"a": 5.938, "b": 5.551, "c": 6.277, "beta": 103.47}, "sites": [["K", "1a", 0, 0, 0], ["Na", "1a", 0.358, 0, 0.6621], ["Na", "1b", 0.0842, 0.5, 0.3789], ["Na", "1b", 0.7223, 0.5, 0.6994], ["Zn", "2c", 0.5499, 0.251, 0.1877], ["Ge", "1a", 0.7894, 0, 0.4612], ["Ge", "1b", 0.3003, 0.5, 0.9211]], "relaxed_in": "r²SCAN", "starting_structure": "a calculated one from the Open Quantum Materials Database"}, "ground_state": {"method": "r²SCAN", "program": "dft", "energy_above_hull_meV_per_atom": 22, "band_gap_eV": 0.0, "magnetic_order": "none"}, "notes_on_the_results": {"notes": ["The remaining notes are on the crystal's structure and ground state.", "The ground state's bands, in r²SCAN, touch or overlap only slightly, and that functional can close a real gap."]}, "run_times": {"this_property": ["HSE06 single point with band energies, 9 runs (8 atoms): from 16 s (40 k-points, bands at 4 k-points) to 52 s (75 k-points, bands at 13 k-points) on 16 vCPUs (Intel Xeon), summing to 5.0 min.", "r²SCAN+SOC single point with band energies (8 atoms, 60 k-points, with a search for the band edges over many further k-points): 13 s on 16 vCPUs (Intel Xeon).", "HSE06+SOC single point with band energies, 3 runs (8 atoms, 75 k-points): from 4.7 min (bands at 4 k-points) to 7.7 min (bands at 13 k-points) on 16 vCPUs (Intel Xeon), summing to 17 min.", "Together these used 6.0 vCPU-hours."]}}